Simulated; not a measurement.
{"formula": "FePd6Ga", "space_group": "P4/mmm", "property": "Bader charges", "method": {"name": "r²SCAN, with Bader's analysis of the density", "program": "our DFT code", "known_error": "In our tests on over 100 crystals, our DFT code's and VASP's mean charges of an element differed by 0.01 e in the median, and by about 0.3 e at most, in perchlorates, where our DFT code's match a calculation with all the electrons."}, "notes": ["A Bader charge is not an oxidation state: in a salt it's usually smaller, and in an alloy it also counts how the atoms share the space.", "Our own script averages the atoms' charges, and gives any maximum of the density on a bond between two like atoms of a non-metal or metalloid to those atoms.", "Electrons between the atoms, as in an electride, count as an atom's unless the density has a maximum there.", "The remaining notes are on the crystal's structure and ground state.", "r²SCAN puts the magnetic metals Cr, Fe and Co too low in energy beside many of their compounds, so one that has been made can seem unstable, most of all where that element is among its competing phases.", "r²SCAN can give a metal moments that are too large, or that the real one lacks, and can choose the wrong order."], "structure": {"cell": {"a": 3.887, "c": 7.687}, "sites": [["Fe", "1a", 0, 0, 0], ["Pd", "1c", 0.5, 0.5, 0], ["Pd", "1d", 0.5, 0.5, 0.5], ["Pd", "4i", 0, 0.5, 0.2475], ["Ga", "1b", 0, 0, 0.5]], "relaxed_in": "r²SCAN", "starting_structure": "a calculated one from the Alexandria database"}, "values": {"mean_charges_e": {"Fe": 0.86, "Pd": -0.26, "Ga": 0.68}, "mean_basin_volumes_Å3": {"Fe": 10.8, "Pd": 15.6, "Ga": 12.0}}, "ground_state": {"method": "r²SCAN", "program": "our DFT code", "energy_above_hull_meV_per_atom": 35, "magnetic_order": "ferromagnetic"}, "run_times": {"this_property": ["Our DFT code, r²SCAN single point with Bader charges (8 atoms, 784 k-points, spin-polarised): 94 s on 4 vCPUs (AMD EPYC)."]}}